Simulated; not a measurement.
{"formula": "Cr4GaAl", "space_group": "P4/mmm", "property": "orbital make-up of the electronic states", "method": {"name": "r²SCAN, with Löwdin's projections of the states", "program": "our DFT code", "known_error": "In our tests on 61 crystals, our DFT code and VASP agreed within 0.05 eV on a centre and 1 point on a share nine times in ten, but another choice of orbitals often changes a share by 10 to 60% of itself, and typically moves a centre by 0.1 eV, or by 0.3 for an early metal's d and 0.7 for a metal's p."}, "notes": ["Our DFT code projects the states on free atoms' orbitals, made orthogonal by Löwdin's method, and our own script averages over energy, so counts and shares are approximate.", "A shell's centre is the mean energy of the middle 80% of its filled states, over all its element's atoms, and its marks are the means around their 10% and 90% points. Its count includes its share of the bonds, so a formally empty shell has one too.", "Energies are from the Fermi level, and states are counted down to −17 eV. A shell may have gaps between its marks, so its centre is a mean and needn't be a level. Weight in a distant band can pull a mark far out, and the centre too.", "Densities of states are of both spins, and are converged to about 5%, except beside narrow peaks and in dips. Those at the Fermi level are averaged over about 0.1 eV, so beside a steep edge they take in its tail.", "The rest of the states lies in shells that aren't named, such as most elements' outer s, or in no orbital, as between the atoms. Most metals' empty p shells aren't projected on, so their neighbours' counts and shares take in part of that weight.", "The remaining notes are on the crystal's structure and ground state.", "r²SCAN puts the magnetic metals Cr, Fe and Co too low in energy beside many of their compounds, so one that has been made can seem unstable, most of all where that element is among its competing phases.", "r²SCAN can give a metal moments that are too large, or that the real one lacks, and can choose the wrong order."], "values": {"filled_shells": {"Cr 3d": {"electrons_per_atom": 5.1, "centre_eV": -2.59, "lower_mark_eV": -4.4, "upper_mark_eV": -1.3}, "Ga 4s": {"electrons_per_atom": 1.1, "centre_eV": -7.71, "lower_mark_eV": -10.1, "upper_mark_eV": -3.7}, "Ga 4p": {"electrons_per_atom": 2.4, "centre_eV": -3.93, "lower_mark_eV": -7.8, "upper_mark_eV": -1.5}, "Al 3p": {"electrons_per_atom": 2.4, "centre_eV": -3.79, "lower_mark_eV": -7.1, "upper_mark_eV": -1.5}}, "states_at_the_fermi_level_per_eV_per_atom": 0.17, "mean_states_per_eV_per_atom_in_ranges_from_the_fermi_level": {"−1.5 to 0 eV": 0.34, "−0.3 to 0 eV": 0.13, "0 to 0.3 eV": 0.34, "0 to 1.5 eV": 1.05}, "shares_at_the_fermi_level_percent": {"Cr 3d": 88, "Ga 4p": 2, "Al 3p": 2, "Ga 4s": 1, "the rest": 8}, "states_at_the_fermi_level_per_eV_per_atom_of_its_element": {"Cr 3d": 0.23, "Ga 4s": 0.006, "Ga 4p": 0.024, "Al 3p": 0.019}}, "structure": {"cell": {"a": 3.02, "c": 8.821}, "sites": [["Cr", "2g", 0, 0, 0.3258], ["Cr", "2h", 0.5, 0.5, 0.1733], ["Ga", "1a", 0, 0, 0], ["Al", "1d", 0.5, 0.5, 0.5]], "relaxed_in": "r²SCAN", "starting_structure": "a calculated one from the Open Quantum Materials Database"}, "ground_state": {"method": "r²SCAN", "program": "our DFT code", "energy_above_hull_meV_per_atom": 17, "magnetic_order": "ferrimagnetic"}, "notes_on_the_results": {"notes": ["Within 1.5 eV of the Fermi level the density of states, per eV and atom and averaged over about 0.1 eV, is highest (1.69) at +0.75 eV. It stays above half of that from +0.38 to +1.48 eV. Within 1.5 eV of the Fermi level it is lowest (0.11) at −0.10 eV."]}, "run_times": {"this_property": ["Our DFT code, r²SCAN single point with density of states (6 atoms, 576 k-points, 3,872-point k-mesh for the density of states, spin-polarised): 23 s on 16 vCPUs (AMD EPYC)."]}}